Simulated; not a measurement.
{"formula": "Ba2AgF8", "space_group": "Immm", "property": "electronic permittivity and Born charges", "method": {"name": "HSE06 perturbation theory, with the ions held, on the structure from r²SCAN, in its magnetic order and averaged over that order's domains", "program": "dft", "known_error": "In our tests of HSE06 on 15 magnetic insulators, beside four in which it gave no value or didn't finish, the electronic permittivity was typically 6% from the measured one, and no crystal's mean error was much over 10%, except in two compounds of Eu, whose values were 20 and 51% too high."}, "notes": ["The indices and the reflectance, at normal incidence, hold well below the gap and above the vibrations, and the polarisability is by Clausius and Mossotti's relation. A single permittivity is a mean over directions, and the single index and the reflectance follow from the mean electronic permittivity. The principal indices are listed lowest first, and the birefringence is their spread.", "Tensors have x along a and y in the plane of a and b, and a Born tensor is that of the atom at its site's listed position, with a row for each direction of the field. An element's sites are numbered in the structure's order.", "The structure's stability wasn't tested in HSE06.", "The remaining notes are on the crystal's structure and ground state.", "Where the moments lie on non-metals, the gap in r²SCAN can be far narrower than a hybrid functional's.", "r²SCAN can choose the wrong magnetic order, or give one to a crystal that really has none."], "caution": "Some of these results are doubtful; see the notes after them.", "values": {"electronic_permittivity": 2.87, "refractive_index": 1.69, "principal_refractive_indices": [1.517, 1.717, 1.835], "birefringence": 0.318, "reflectance_below_the_gap": 0.066, "electronic_polarisability_Å3_per_formula_unit": 15.5, "electronic_permittivity_tensor": [[2.3, 0, 0], [0, 3.37, 0], [0, 0, 2.95]], "born_charges_e": [{"site": "Ag", "mean": 2.46, "tensor": [[1.28, 0, 0], [0, 3.12, 0], [0, 0, 2.99]]}, {"site": "Ba", "mean": 2.7, "tensor": [[2.69, 0, 0], [0, 2.44, 0], [0, 0, 2.96]]}, {"site": "F1", "mean": -0.59, "tensor": [[-0.49, 0, 0], [0, -0.42, 0], [0, 0, -0.86]]}, {"site": "F2", "mean": -1.44, "tensor": [[-1.37, 0, 0], [0, -1.63, 0], [0, 0, -1.31]]}, {"site": "F3", "mean": -0.95, "tensor": [[-0.73, 0, 0], [0, -0.97, -0.57], [0, -0.52, -1.15]]}]}, "structure": {"cell": {"a": 4.692, "b": 5.313, "c": 13.539}, "sites": [["Ag", "2a", 0, 0, 0], ["Ba", "4i", 0, 0, 0.3189], ["F", "4h", 0, 0.1891, 0.5], ["F", "4j", 0.5, 0, 0.2204], ["F", "8l", 0, 0.2412, 0.1072]], "relaxed_in": "r²SCAN", "starting_structure": "a calculated one from the Alexandria database"}, "ground_state": {"method": "r²SCAN", "program": "dft", "energy_above_hull_meV_per_atom": 40, "magnetic_order": "antiferromagnetic"}, "notes_on_the_results": {"notes": ["Where the gap without exact exchange is narrow or closed, as it is here, HSE06's electronic permittivity can be far off.", "The remaining notes are on the crystal's structure and ground state.", "Started from a learned potential's guess instead, DFT relaxes the crystal into another form, with space group C2/m and 15.28 Å³ per atom, which is 29 meV per atom lower, and which the energy above the hull doesn't count."]}, "run_times": {"this_property": ["HSE06 single point (22 atoms, 30 k-points, spin-polarised): 82 s on 16 vCPUs (AMD EPYC).", "HSE06 DFPT permittivity and Born charges with their ground state (22 atoms, 30 k-points, further k-points of its own for the field's response, spin-polarised): 7.9 min on 32 vCPUs (AMD EPYC).", "Together these used 4.6 vCPU-hours."]}}